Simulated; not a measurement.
{"material": "amorphous Ca₀.₈Hf₀.₂O₁.₂ on SiGe₃", "family": "amorphous insulators on silicon, germanium and other cubic channels", "design": {"channel": "SiGe3", "host": "Ca", "guest": "Hf", "share": 0.2, "nitrogen": 0}, "what": "one cell of amorphous Ca₀.₈Hf₀.₂O₁.₂", "formula": "Ca40Hf10O60", "method": "Quenched from the melt with the learned potential PET-MAD, which also gave the vibrations, and relaxed with its cell in r²SCAN (our DFT code). The gap with vibrations is from one snapshot, so its difference from the gap at rest is noisy. A gap is at Γ. It passes over one filled level for every 20 anions, and up to as many empty ones that are spread over fewer than ten atoms. Our DFT code is version 0.2.0, and VASP is version 6.6.1, in our patched build r10. PET-MAD gives forces in two ways, as the gradient of its energy and by a quicker direct prediction, which needn't agree with it. This cell was quenched with the gradient, and the glasses in the method's own check against measurements with the direct forces. The optical permittivity is from r²SCAN in VASP.", "check_against_measurements": {"summary": "This method failed its check, against internal photoemission from one group on 12 channels and photoemission from seven groups on silicon. Between channels, a change in the insulator's conduction edge over the channel's valence edge was 0.68 eV off (root mean square), where 0.5 was allowed and predicting no change gives 0.70. A change of insulator was 0.69 eV off for electrons, against 0.64, and 0.87 for holes, against 0.92. Without silica, both were about twice as far off as predicting no change. Against internal photoemission, the conduction edges of insulators other than silica lay 0.5 eV too low on silicon, on average, and 0.5 eV too high on germanium. Barriers for holes were 0.7 eV too high on average, and Al₂O₃'s and HfO₂'s on silicon 0.9 to 2.3 eV too high. Nine of the alloy channels weren't compared, SiGe among them. The channel's gap, which the barrier for electrons subtracts, is unchecked, as are the density, the permittivity and the bonds.", "properties": {}}, "caveats": ["By our own rule, a cell is partly crystallised if its cations' strongest Bragg peak is over half a perfect crystal's. Glassy ones have 0.15 to 0.4 of it, and some lie between.", "The hybrid's gaps of these glasses can miss those of real films by about 2 eV either way. Silica's is 9.9 eV against a measured 8.9 (Afanas'ev and Stesmans, 2000)."], "quench_ps": 13.8, "partly_crystallised": false, "density_g_cm3": 4.361, "optical_permittivity_zz": 3.422, "gap_ev": {"r2scan": 3.678, "hse06": 4.655, "dielectric_dependent_pbe0": 5.76, "dielectric_dependent_pbe0_with_vibrations": 5.335}, "cations": {"Ca": {"anions_around": 5.625, "median_bond_angstrom": 2.363}, "Hf": {"anions_around": 5.7, "median_bond_angstrom": 2.07}}, "largest_force_left_ev_angstrom": 0.059, "structure_from_learned_potential": {"lattice_angstrom": [[11.88, 0.0, 0.0], [0.0, 11.88, 0.0], [0.0, 0.0, 11.88]], "sites_fractional": [["Ca", 0.6272, 0.9091, 0.0565], ["O", 0.1668, 0.7319, 0.7844], ["Hf", 0.8681, 0.7999, 0.0213], ["Ca", 0.5819, 0.5226, 0.6447], ["O", 0.343, 0.7328, 0.9834], ["O", 0.7662, 0.5164, 0.5038], ["O", 0.8117, 0.8759, 0.4314], ["Ca", 0.5205, 0.1329, 0.761], ["Hf", 0.5017, 0.4071, 0.9137], ["O", 0.7871, 0.8709, 0.1551], ["Hf", 0.1102, 0.6814, 0.2672], ["O", 0.1537, 0.2851, 0.6955], ["O", 0.0046, 0.5772, 0.6342], ["O", 0.9026, 0.3437, 0.0453], ["Ca", 0.0461, 0.8973, 0.8162], ["Ca", 0.7771, 0.2413, 0.6371], ["Ca", 0.1536, 0.725, 0.0019], ["O", 0.0109, 0.7759, 0.1361], ["Ca", 0.3402, 0.3809, 0.6766], ["Ca", 0.7918, 0.0469, 0.8665], ["O", 0.7007, 0.6568, 0.316], ["Ca", 0.0965, 0.4151, 0.553], ["Ca", 0.7217, 0.7192, 0.5192], ["O", 0.0439, 0.8095, 0.3815], ["Ca", 0.7658, 0.2514, 0.1527], ["O", 0.4638, 0.5009, 0.7837], ["O", 0.0075, 0.3522, 0.3857], ["O", 0.2439, 0.7829, 0.2221], ["O", 0.1209, 0.5084, 0.8992], ["Ca", 0.3424, 0.6453, 0.801], ["Ca", 0.6091, 0.4991, 0.3991], ["O", 0.9278, 0.9521, 0.9637], ["O", 0.366, 0.0695, 0.8722], ["O", 0.9995, 0.8442, 0.6315], ["Ca", 0.011, 0.1682, 0.3671], ["Ca", 0.2371, 0.3842, 0.9979], ["O", 0.7137, 0.401, 0.7156], ["Ca", 0.8593, 0.7448, 0.2787], ["O", 0.3751, 0.0811, 0.1457], ["O", 0.5007, 0.8891, 0.2051], ["O", 0.2614, 0.5472, 0.6228], ["Ca", 0.7489, 0.6177, 0.8815], ["Ca", 0.44, 0.8025, 0.5745], ["O", 0.9684, 0.581, 0.2648], ["O", 0.9302, 0.3538, 0.6239], ["Ca", 0.2602, 0.0416, 0.5681], ["Ca", 0.3525, 0.6172, 0.1304], ["Ca", 0.0162, 0.3376, 0.8258], ["Ca", 0.0163, 0.1475, 0.6521], ["O", 0.602, 0.0103, 0.8974], ["Ca", 0.6301, 0.8526, 0.7697], ["O", 0.1743, 0.9097, 0.9812], ["O", 0.6243, 0.0398, 0.3852], ["Ca", 0.3308, 0.8983, 0.0979], ["Ca", 0.3054, 0.8956, 0.8369], ["Ca", 0.4631, 0.2191, 0.4873], ["O", 0.2456, 0.2831, 0.3954], ["Ca", 0.0384, 0.217, 0.0915], ["O", 0.8238, 0.6366, 0.0663], ["O", 0.1465, 0.0734, 0.2441], ["O", 0.6175, 0.1427, 0.5961], ["O", 0.1647, 0.5691, 0.1401], ["O", 0.3574, 0.31, 0.8627], ["O", 0.5219, 0.6508, 0.4951], ["O", 0.6115, 0.8684, 0.5688], ["O", 0.2694, 0.8525, 0.5269], ["O", 0.6298, 0.0944, 0.151], ["O", 0.1832, 0.5898, 0.3894], ["O", 0.8984, 0.5037, 0.827], ["O", 0.8689, 0.081, 0.5099], ["O", 0.6428, 0.4849, 0.9716], ["Hf", 0.2482, 0.1747, 0.8088], ["Ca", 0.2158, 0.9198, 0.3588], ["O", 0.4588, 0.2258, 0.2893], ["Hf", 0.7041, 0.0049, 0.543], ["Ca", 0.4922, 0.1297, 0.0031], ["Ca", 0.4968, 0.3812, 0.2065], ["O", 0.7246, 0.8006, 0.9298], ["O", 0.089, 0.04, 0.4879], ["Hf", 0.5038, 0.0529, 0.2674], ["Hf", 0.9672, 0.9198, 0.495], ["O", 0.8747, 0.2033, 0.7991], ["O", 0.6909, 0.3987, 0.2481], ["O", 0.1377, 0.2298, 0.9282], ["O", 0.7646, 0.9783, 0.6985], ["O", 0.4443, 0.7962, 0.7544], ["O", 0.9032, 0.1371, 0.2113], ["O", 0.3596, 0.0522, 0.3817], ["Ca", 0.0536, 0.961, 0.1123], ["Ca", 0.6786, 0.5607, 0.1466], ["O", 0.203, 0.2949, 0.1621], ["O", 0.9698, 0.7222, 0.8984], ["Hf", 0.2801, 0.1799, 0.2664], ["O", 0.1601, 0.0418, 0.7403], ["Ca", 0.77, 0.3493, 0.8917], ["O", 0.3638, 0.1791, 0.6574], ["Ca", 0.7764, 0.0123, 0.2753], ["Ca", 0.5372, 0.7405, 0.321], ["Ca", 0.8624, 0.457, 0.3519], ["Ca", 0.359, 0.5458, 0.46], ["O", 0.4792, 0.4065, 0.5218], ["O", 0.476, 0.5626, 0.2648], ["O", 0.4117, 0.4439, 0.0507], ["O", 0.5926, 0.2634, 0.9092], ["Ca", 0.9728, 0.5257, 0.0687], ["Hf", 0.0439, 0.6128, 0.7962], ["O", 0.7338, 0.6419, 0.6945], ["Ca", 0.1502, 0.4216, 0.2917], ["Ca", 0.1469, 0.7112, 0.5666], ["Hf", 0.8428, 0.4987, 0.655]]}, "structure_after_r2scan": {"lattice_angstrom": [[11.879, 0.243, 0.064], [0.243, 11.715, -0.254], [0.064, -0.254, 11.907]], "sites_fractional": [["Ca", 0.6203, 0.9105, 0.0551], ["O", 0.1652, 0.7305, 0.7819], ["Hf", 0.8648, 0.8046, 0.0211], ["Ca", 0.582, 0.5166, 0.6483], ["O", 0.3402, 0.7394, 0.9791], ["O", 0.7672, 0.4996, 0.5005], ["O", 0.8059, 0.868, 0.4354], ["Ca", 0.5148, 0.1203, 0.765], ["Hf", 0.5137, 0.4071, 0.9187], ["O", 0.7795, 0.8776, 0.1565], ["Hf", 0.1119, 0.6965, 0.2611], ["O", 0.1597, 0.2806, 0.7081], ["O", 0.0041, 0.57, 0.6275], ["O", 0.9166, 0.351, 0.0382], ["Ca", 0.0428, 0.8985, 0.8166], ["Ca", 0.7784, 0.2323, 0.632], ["Ca", 0.1517, 0.7305, 0.9995], ["O", 0.0057, 0.7808, 0.1327], ["Ca", 0.3443, 0.3698, 0.6802], ["Ca", 0.7873, 0.0421, 0.8581], ["O", 0.7054, 0.6469, 0.3192], ["Ca", 0.1051, 0.3999, 0.5489], ["Ca", 0.7208, 0.7057, 0.5157], ["O", 0.0393, 0.8256, 0.3729], ["Ca", 0.7597, 0.2438, 0.1256], ["O", 0.4605, 0.4852, 0.7841], ["O", 0.0041, 0.3524, 0.3657], ["O", 0.2355, 0.8, 0.2116], ["O", 0.1318, 0.5065, 0.8924], ["Ca", 0.3416, 0.6362, 0.8032], ["Ca", 0.6083, 0.4842, 0.3971], ["O", 0.9186, 0.9541, 0.963], ["O", 0.3645, 0.0527, 0.8833], ["O", 0.0053, 0.8503, 0.6276], ["Ca", 0.99, 0.1693, 0.3688], ["Ca", 0.2461, 0.3942, 0.0055], ["O", 0.7205, 0.3978, 0.7175], ["Ca", 0.8527, 0.7456, 0.2722], ["O", 0.3704, 0.0935, 0.1521], ["O", 0.4925, 0.8855, 0.2062], ["O", 0.2571, 0.5357, 0.6215], ["Ca", 0.7593, 0.6203, 0.8776], ["Ca", 0.4339, 0.7877, 0.5752], ["O", 0.9785, 0.5852, 0.2627], ["O", 0.9367, 0.3364, 0.6123], ["Ca", 0.2564, 0.039, 0.5711], ["Ca", 0.3567, 0.6333, 0.1321], ["Ca", 0.0234, 0.3351, 0.8452], ["Ca", 0.0214, 0.1526, 0.6609], ["O", 0.6019, 0.0136, 0.896], ["Ca", 0.6308, 0.8401, 0.7641], ["O", 0.1618, 0.9175, 0.9814], ["O", 0.6092, 0.0459, 0.3932], ["Ca", 0.3191, 0.9154, 0.0896], ["Ca", 0.2994, 0.8853, 0.8357], ["Ca", 0.4782, 0.2038, 0.4937], ["O", 0.2486, 0.3277, 0.4084], ["Ca", 0.0522, 0.2301, 0.1098], ["O", 0.8203, 0.6421, 0.0711], ["O", 0.143, 0.0982, 0.2507], ["O", 0.6188, 0.1372, 0.611], ["O", 0.1717, 0.5773, 0.1321], ["O", 0.3881, 0.2846, 0.8743], ["O", 0.522, 0.6353, 0.4945], ["O", 0.5991, 0.8616, 0.5628], ["O", 0.2694, 0.853, 0.5196], ["O", 0.6206, 0.0907, 0.1572], ["O", 0.1929, 0.6113, 0.3822], ["O", 0.9078, 0.498, 0.8203], ["O", 0.8516, 0.0811, 0.4943], ["O", 0.6454, 0.5023, 0.9585], ["Hf", 0.2539, 0.1667, 0.8181], ["Ca", 0.2102, 0.934, 0.3572], ["O", 0.4547, 0.2352, 0.2999], ["Hf", 0.6967, 0.9925, 0.541], ["Ca", 0.4847, 0.139, 0.0053], ["Ca", 0.5004, 0.3739, 0.1954], ["O", 0.725, 0.8041, 0.9262], ["O", 0.0798, 0.0477, 0.4936], ["Hf", 0.495, 0.0527, 0.2678], ["Hf", 0.9599, 0.9247, 0.4964], ["O", 0.878, 0.197, 0.7966], ["O", 0.6914, 0.3924, 0.2339], ["O", 0.1515, 0.235, 0.942], ["O", 0.7665, 0.9605, 0.689], ["O", 0.4453, 0.7812, 0.7531], ["O", 0.9002, 0.1314, 0.201], ["O", 0.3493, 0.0665, 0.388], ["Ca", 0.0362, 0.9734, 0.1174], ["Ca", 0.673, 0.5604, 0.1424], ["O", 0.2176, 0.3128, 0.1701], ["O", 0.9689, 0.7147, 0.8984], ["Hf", 0.2793, 0.2018, 0.2834], ["O", 0.1648, 0.0376, 0.7474], ["Ca", 0.7799, 0.354, 0.8911], ["O", 0.3648, 0.1652, 0.663], ["Ca", 0.7667, 0.0239, 0.2793], ["Ca", 0.5363, 0.7355, 0.3289], ["Ca", 0.8585, 0.4628, 0.3339], ["Ca", 0.3532, 0.5151, 0.4572], ["O", 0.4878, 0.3929, 0.5309], ["O", 0.4838, 0.5611, 0.2581], ["O", 0.418, 0.4578, 0.0465], ["O", 0.6186, 0.2726, 0.9669], ["Ca", 0.9776, 0.5372, 0.0642], ["Hf", 0.0497, 0.6059, 0.789], ["O", 0.7359, 0.6391, 0.6917], ["Ca", 0.1401, 0.4449, 0.2905], ["Ca", 0.1491, 0.7108, 0.561], ["Hf", 0.8483, 0.4881, 0.6483]]}, "run_times": ["r²SCAN and HSE06 on the channel's crystal in our DFT code (8 atoms): 227 s on 16 vCPUs (AMD EPYC).", "melt and quench of the insulator on the channel with PET-MAD, 10 runs (236 atoms): 836 to 1,448 s each on 16 vCPUs (AMD EPYC, Intel Xeon).", "r²SCAN relaxation of the stack in our DFT code, 10 runs (236 atoms): 307 to 1,165 s each on 16 vCPUs (AMD EPYC, Intel Xeon).", "melt, quench and vibrations of the glass with PET-MAD, on its energy's gradient, 6 runs (110 atoms): 3,279 to 3,488 s each on 4 vCPUs (AMD EPYC).", "r²SCAN relaxation of the glass in our DFT code, 6 runs (110 atoms): 111 to 725 s each on 16 vCPUs (AMD EPYC).", "levels of the glass in our DFT code, once with HSE06 and twice with dielectric-dependent PBE0, 6 runs (110 atoms): 353 to 1,319 s each on 16 vCPUs (AMD EPYC, Intel Xeon)."]}